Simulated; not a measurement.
{"formula": "HoSI", "space_group": "Pmmn", "property": "band gap under pressure", "method": {"name": "r²SCAN+rVV10, from cells of slightly less and more volume with the shape and atoms relaxed, at 0 K", "program": "our DFT code", "known_error": "In our tests of r²SCAN on nine mostly stiff crystals without moments, the gap's dE/d ln V was on average 1.0 eV from the measured one and its dE/dP 7 meV per GPa, though a soft crystal's error per GPa can be many times that; none of those tests used our PAW files with 4f in the core."}, "notes": ["Its molecules, chains or layers are only weakly bound to one another, so the modulus, and any slope per GPa, is rough.", "With 4f held in the core, the band edges are those of the other electrons, and the real crystal may have a 4f level between them.", "The slopes leave out spin–orbit coupling, which can change them.", "The remaining notes are on the crystal's structure and ground state.", "Ho is calculated as trivalent, with its 4f electrons held in the core, so their moment and levels are left out. Its PAW file is pslibrary's, regenerated with an added f projector that was set by agreement with VASP.", "The gap in r²SCAN+rVV10 is usually too narrow, but the 4f levels that are left out, above all Pr's and Tb's, can really lie inside a wide gap, and make the real one narrower still.", "With spin–orbit coupling a gap in r²SCAN+rVV10 is usually too narrow, so it needn't be nearer the real one than the gap without.", "The ground state's values with spin–orbit coupling are our DFT code's without it, plus the changes that VASP finds in r²SCAN, since our DFT code can't add it with our PAW files that hold 4f electrons in the core."], "caution": "The crystal's structure or ground state is in some doubt; see the notes after the results.", "structure": {"origin_choice": 2, "cell": {"a": 4.133, "b": 5.307, "c": 9.135}, "sites": [["Ho", "2a", 0.25, 0.25, 0.1209], ["S", "2b", 0.25, 0.75, 0.0724], ["I", "2b", 0.25, 0.75, 0.6393]], "relaxed_in": "r²SCAN+rVV10", "starting_structure": "a calculated one from the Materials Project"}, "values": {"gap_slope_with_pressure_meV_per_GPa": -169, "gap_slope_with_log_volume_eV": 2.62, "least_direct_gap_slope_with_log_volume_eV": 2.62, "hydrostatic_bulk_modulus_GPa": 15.5}, "ground_state": {"method": "r²SCAN+rVV10", "program": "our DFT code", "energy_above_hull_meV_per_atom": 0, "band_gap_eV": 2.93, "band_gap_with_spin_orbit_eV": 2.74, "magnetic_order_without_4f_moments": "none"}, "notes_on_the_results": {"notes": ["With 2% less and more volume (steps of 0.02 in ln V), and the shape and atoms relaxed, the pressure changes by +0.34 and −0.28 GPa, which is a bulk modulus of 15.5 GPa. Each 1% of volume changes a by 0.10%, b by 0.02% and c by 0.88%.", "The r²SCAN+rVV10 gap changes by −54 meV when squeezed and by +50 meV when stretched, so dE/d ln V is 2.62 eV and dE/dP is −169.0 meV per GPa.", "The gap stays direct, so the least direct gap has nearly the same slope.", "The remaining notes are on the crystal's structure and ground state.", "The ground state's band edges weren't searched for again with spin–orbit coupling, so its gap with that may be too wide."]}, "run_times": {"this_property": ["Our DFT code, r²SCAN+rVV10 relaxation in a fixed cell, 6 runs (6 atoms, 180 k-points): from 5 s (1 step) to 19 s (4 steps) on 16 vCPUs (AMD EPYC), summing to 70 s.", "Our DFT code, r²SCAN+rVV10 single point with band energies, 3 runs (6 atoms, 48 k-points, bands at 58 k-points): 8 to 12 s each on 4 vCPUs (AMD EPYC), summing to 31 s.", "Together these used 21 vCPU-minutes."]}}